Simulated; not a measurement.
{"formula": "MgPdTeO6", "space_group": "P-31c", "property": "Seebeck coefficient against doping and temperature", "of": {"carriers": "electrons"}, "method": {"name": "Boltzmann equation at a constant relaxation time, on r²SCAN's bands with spin–orbit coupling", "program": "The DFT code and BoltzTraP2 26.3.1", "known_error": "In our only tests with gaps over 1 eV in r²SCAN, on three oxides and TiCoSb, whose gaps reach 2.2 eV, it fell short of all 14 measured coefficients, typically by a third. Our checks add no k-points between the lines that a note describes, so a value can occasionally be off by several times what they show, above all where many bands cross near an edge, as in a supercell."}, "notes": ["Each mass is that of one parabolic band with as many electrons and the same conductivity or Seebeck coefficient.", "The values without an axis are for grains of all orientations side by side.", "While one sign of carrier conducts, the coefficient depends on how the relaxation time changes with energy, and not on its length. The second set of values has scattering in proportion to the density of states, which in doped crystals missed measurements by more, nearly always falling short, and sometimes had the wrong sign.", "Doping only moves the Fermi level in the static crystal's bands, which is crude at 10²¹ per cm³. Phonon drag and polarons are left out, and whether the crystal can be so doped or so heated isn't calculated.", "The remaining notes are on the crystal's structure and ground state.", "In our tests on compounds of Rh, Ir, Pd, Pt or Au with oxygen or a halogen, the gap in r²SCAN was typically 30 to 50% narrower than HSE06's, which may itself be too wide."], "caution": "Some of these results are doubtful; see the notes after them.", "values": {"net_doping_per_cm3": [1e+18, 1e+19, 1e+20, 1e+21], "seebeck_coefficient_microvolt_per_K": {"300 K": [-743, -545, -348, -159], "600 K": [-819, -620, -422, -227], "900 K": [-855, -657, -459, -261]}, "seebeck_coefficient_with_scattering_by_density_of_states_microvolt_per_K": {"300 K": [-683, -485, -288, -107], "600 K": [-784, -586, -388, -198], "900 K": [-837, -639, -441, -246]}, "seebeck_coefficient_by_axis_microvolt_per_K": {"a": {"300 K": [-745, -547, -350, -163], "600 K": [-823, -625, -427, -231], "900 K": [-859, -661, -463, -265]}, "c": {"300 K": [-733, -535, -337, -144], "600 K": [-798, -600, -401, -204], "900 K": [-834, -636, -437, -239]}}, "conductivity_over_relaxation_time_1e18_per_ohm_m_s": {"300 K": [0.0088, 0.088, 0.86, 7.4], "600 K": [0.0053, 0.053, 0.52, 4.8], "900 K": [0.0038, 0.038, 0.38, 3.6]}, "conductivity_over_relaxation_time_by_axis_1e18_per_ohm_m_s": {"a": {"300 K": [0.011, 0.11, 1.0, 9.0], "600 K": [0.0065, 0.065, 0.64, 6.0], "900 K": [0.0048, 0.048, 0.48, 4.6]}, "c": {"300 K": [0.0053, 0.053, 0.52, 4.3], "600 K": [0.0028, 0.028, 0.27, 2.4], "900 K": [0.0018, 0.018, 0.18, 1.7]}}, "undoped_seebeck_coefficient_microvolt_per_K": {"900 K": 317}, "undoped_seebeck_coefficient_with_scattering_by_density_of_states_microvolt_per_K": {"900 K": 359}, "undoped_seebeck_coefficient_by_axis_microvolt_per_K": {"a": {"900 K": -10}, "c": {"900 K": 877}}, "undoped_conductivity_over_relaxation_time_1e18_per_ohm_m_s": {"900 K": 5.7e-05}, "undoped_conductivity_over_relaxation_time_by_axis_1e18_per_ohm_m_s": {"a": {"900 K": 5.4e-05}, "c": {"900 K": 6.3e-05}}, "undoped_carriers_of_each_sign_per_cm3": {"900 K": 5600000000000000.0}, "fermi_level_above_the_conduction_band_bottom_eV": {"300 K": [-0.17, -0.11, -0.05, 0.02], "600 K": [-0.4, -0.28, -0.16, -0.03], "900 K": [-0.64, -0.46, -0.28, -0.1]}, "conductivity_mass_in_electron_masses": {"300 K": [3.2, 3.2, 3.3, 3.8], "600 K": [5.4, 5.4, 5.4, 5.9], "900 K": [7.3, 7.3, 7.4, 7.8]}, "seebeck_mass_in_electron_masses": {"300 K": [6.9, 6.9, 6.9, 6.6], "600 K": [6.2, 6.2, 6.2, 6.0], "900 K": [5.5, 5.5, 5.5, 5.3]}, "highest_power_factor_over_relaxation_time_1e10_W_per_m_K2_s": {"300 K": 19, "600 K": 25, "900 K": 25}, "doping_at_that_power_factor_per_cm3": {"300 K": 8e+20, "600 K": 1e+21, "900 K": 1e+21}, "seebeck_coefficient_at_that_power_factor_microvolt_per_K": {"300 K": -180, "600 K": -227, "900 K": -261}, "gap_of_these_bands_eV": 2.08}, "structure": {"cell": {"a": 5.081, "c": 9.034}, "sites": [["Mg", "2b", 0, 0, 0], ["Pd", "2c", "1/3", "2/3", 0.25], ["Te", "2d", "2/3", "1/3", 0.25], ["O", "12i", 0.0089, 0.3551, 0.6326]], "relaxed_in": "r²SCAN", "starting_structure": "a calculated one from the Alexandria database"}, "ground_state": {"method": "r²SCAN", "program": "dft", "energy_above_hull_meV_per_atom": 0, "magnetic_order": "none"}, "notes_on_the_results": {"notes": ["The bands have a gap of 2.08 eV, against a gap of 2.08 eV without spin–orbit coupling.", "Within 0.3 eV of their bottom, the conduction bands have minima at a point near k = (0.23, 0.21, 0.4) (6 valleys), at a point near k = (0.23, 0.21, 0) (6 valleys, 0.12 eV higher) and at M (3 valleys, 0.21 eV higher). Here k is in the reciprocal axes of the conventional cell. Valleys with a barrier of under 15 meV between them count as one. Where two bands cross, the interpolation can make the crossing look like a valley.", "The sums count the calculated bands' states within 1.2 eV of the band edges, with BoltzTraP2's limit on the Fermi function's argument (fd._FD_XMAX) set to 60. For the second set, our script finds the mean squared velocity at each energy in bins of 0.005 meV, on up to eight randomly shifted k-meshes.", "BoltzTraP2 interpolated the bands from 351 k-points that symmetry leaves distinct, and misses further points near the edges by about 1 meV. The crystal's lattice planes lie up to 9.0 Å apart, so each k-point near a band edge was put on a line of 16 across the zone, at right angles to those planes. As a check, the sums were repeated with lines of half as many, and with a Fourier series that is smoother from one line to the next, each time with other random shifts. That changes the given tables of Seebeck coefficients and conductivities by 3% or less, with a coefficient's size taken as at least 86 μV/K and at most 500.", "The undoped values hang on the gap, and the coefficient above all on the assumption that electrons and holes have the same relaxation time. At 900 K they hold only for a perfect crystal, since a real one's defects can outnumber so few carriers. At 300 and 600 K so few carriers cross the gap that they aren't given.", "The highest power factor is sought among the dopings of 10¹⁷ to 10²¹ per cm³ that give the coefficient the carriers' own sign, and leave the Fermi level within 0.5 eV of the gap. At 600 and 900 K it is still rising at one of those limits."]}, "run_times": {"this_property": ["r²SCAN+SOC single point with band energies, 2 runs (18 atoms, 48 k-points): 19 s (bands at 35 k-points) and 42 s (bands at 151 k-points) on 16 vCPUs (AMD EPYC).", "r²SCAN+SOC single point with band energies (18 atoms, 48 k-points, bands at 207 k-points): 1.9 min on 16 vCPUs (Intel Xeon).", "BoltzTraP2, band interpolation and Boltzmann transport, 3 runs (18 atoms, 12 bands): from 11 s to 11 s (both of those: 351 irreducible k-points) on 4 vCPUs (AMD EPYC), summing to 33 s.", "BoltzTraP2, band interpolation and search for valleys (18 atoms, 12 bands, 150 irreducible k-points): 3 s on 4 vCPUs (AMD EPYC).", "Together these used 49 vCPU-minutes."]}}